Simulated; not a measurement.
{"formula": "AgCuHgGeS4", "space_group": "I-4", "property": "point defect", "of": {"defect": "F on S's site"}, "method": {"name": "r²SCAN supercell at one k-point, searched from several starting structures in PBEsol, corrected for its size, and set against HSE06's band edges", "program": "VASP 6.6.1, with our DFT code for the band edges and the permittivity, and pydefect 0.10.1 for the correction", "known_error": "Twenty donors' levels were 0.15 eV from measured ones on average, but the seven deeper than 0.1 eV were 0.4 off and the worst 1.4; formation energies were 0.5 eV off for Schottky and Frenkel pairs, nearly all in halides, and a like calculation of neutral oxygen vacancies was 0.8 eV off."}, "notes": ["Charges from +1 to −1 were calculated, in a supercell of 48 atoms whose images lie 10.4 Å apart. There, at one mean-value k-point, away from Γ, VASP relaxed nine defect structures with PBEsol, and then, with r²SCAN, the best at each charge that the defect held. A relaxation stops, often at its first step in the second functional, once it is predicted to gain under 4 meV more in the first or 8 meV in the second, and that gain is counted. One that runs out of steps may have up to 50 meV left. The size correction (after Kumagai and Oba) uses a static permittivity of 11.8 to 16.1 by axis, from our DFT code's perturbation theory with r²SCAN. That functional gives this crystal a direct gap of only 0.28 eV, so the permittivity is a rough one, from a coarse k-mesh that avoids the points of high symmetry.", "F₂ is taken as no richer than at 1000 K and 1 bar, and all else is at 0 K.", "Only the nearest neighbours are listed, so longer bonds may be left out.", "The remaining notes are on the crystal's structure and ground state.", "r²SCAN puts Cu's and Ag's filled d levels too high, so such a compound's gap is typically 0.6 to 1.1 eV too narrow, and can close."], "values": {"host_band_gap_eV": 1.04, "stable_charges": [1, 0], "transition_levels": [{"charges": "+1/0", "above_valence_band_eV": 1.03, "below_conduction_band_eV": 0.01, "kind": "shallow donor"}], "formation_energy_with_fermi_level_at_valence_band_top_eV": {"+1": 0.14, "0": 1.17, "-1": 2.63}, "formation_energy_with_fermi_level_in_mid_gap_eV": 0.66, "growth_for_these_energies": {"favours_the_defect": "most", "chemical_potentials_from_elements_at_0_K_eV": {"F": -3.22, "S": -0.49}, "in_equilibrium_with": ["the phases into which the crystal would decompose, in its place", "elemental Hg", "solid Ag₂HgGeS₄ from the Materials Project", "solid GeS₂ from the Materials Project", "solid Cu₅Ge₂S₇ (structure by analogy)", "solid Hg₃GeS₂F₆ from Alexandria"]}}, "structure": {"cell": {"a": 5.632, "c": 10.804}, "sites": [["Ag", "2a", 0, 0, 0], ["Cu", "2b", 0, 0, 0.5], ["Hg", "2c", 0, 0.5, 0.25], ["Ge", "2d", 0, 0.5, 0.75], ["S", "8g", 0.2051, 0.2579, 0.6237]], "relaxed_in": "r²SCAN", "starting_structure": "a calculated one from the Open Quantum Materials Database"}, "ground_state": {"method": "r²SCAN", "program": "our DFT code", "energy_above_hull_meV_per_atom": 6, "magnetic_order": "none"}, "notes_on_the_results": {"notes": ["Aligned by the mean electrostatic potential, HSE06's valence-band top lies 0.58 eV below r²SCAN's, and its conduction-band bottom 0.17 eV above r²SCAN's, whose gap is 0.29 eV with the supercell's settings. These values leave out spin–orbit coupling, which narrows the ground state's gap by 0.03 eV. Unless it is said below, a deep level stays put while those edges move, so its depth changes by that edge's shift.", "The level (+1/0) is shallow: no deeper state of its electron was found by a search that began in PBEsol, and a hydrogen-like model with a calculated band mass of 0.12 free-electron masses binds it by under 0.01 eV. No negative state was found to be stable in the gap (though the crossing (+1/−1) lies only 0.21 eV inside the conduction band).", "At a charge of +1, it has 1 Ge at 1.79 Å, where S had 1 Ge at 2.25 Å, 1 Cu at 2.29 Å, 1 Ag at 2.53 Å and 1 Hg at 2.59 Å (of which 1 Ag is now 3.20 Å away, 1 Cu is now 3.14 Å away and 1 Hg is now 3.21 Å away), and lies 0.6 Å off the site.", "At a charge of −1 it or the atoms near it can rearrange, but the best such structure that was found misses being stable by 0.42 eV where it comes nearest: it has 1 Cu at 2.10 Å, 1 Hg at 2.34 Å and 1 Ag at 2.40 Å, where S had 1 Ge at 2.25 Å, 1 Cu at 2.29 Å, 1 Ag at 2.53 Å and 1 Hg at 2.59 Å (of which 1 Ge is now 2.88 Å away), and lies 1.0 Å off the site.", "These energies put the crystal 6 meV per atom above its competing phases of other formulas, which is within the functional's error, so it is taken as level with them, which narrows the chemical potentials' range or fixes them."]}, "run_times": {"this_property": ["Our DFT code, r²SCAN single point (8 atoms, 4×4×4 k-mesh): 8 s on 4 vCPUs (Intel Xeon Platinum 8488C).", "Our DFT code, HSE06 single point with band energies (8 atoms, 5×5×5 k-mesh, bands at 1 k-point): 70 s on 16 vCPUs (AMD EPYC).", "Our DFT code, r²SCAN single point with band energies (8 atoms, 5×5×5 k-mesh, bands at 4 k-points): 10 s on 4 vCPUs (AMD EPYC).", "Our DFT code, r²SCAN DFPT permittivity and Born charges with their ground state (8 atoms, 4×4×4 k-mesh): 6.6 min on 4 vCPUs (AMD EPYC).", "Our DFT code, r²SCAN DFPT Γ-point phonons with their ground state (8 atoms, 4×4×4 k-mesh): 6.0 min on 16 vCPUs (AMD EPYC).", "pydefect, finite-size charge corrections, 9 runs: 1 to 4 s each on 4 vCPUs (AMD EPYC), summing to 17 s.", "Its runs, timed or not, include those on the perfect crystal, and any on an element, but not those behind its hull of competing phases."]}}